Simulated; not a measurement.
{"formula": "Ti2TaGe6", "space_group": "C222", "property": "orbital make-up of the electronic states", "method": {"name": "r²SCAN, with Löwdin's projections of the states", "program": "our DFT code", "known_error": "In our tests on 61 crystals, our DFT code and VASP agreed within 0.05 eV on a centre and 1 point on a share nine times in ten, but another choice of orbitals often changes a share by 10 to 60% of itself, and typically moves a centre by 0.1 eV, or by 0.3 for an early metal's d and 0.7 for a metal's p."}, "notes": ["Our DFT code projects the states on free atoms' orbitals, made orthogonal by Löwdin's method, and our own script averages over energy, so counts and shares are approximate.", "A shell's centre is the mean energy of the middle 80% of its filled states, over all its element's atoms, and its marks are the means around their 10% and 90% points. Its count includes its share of the bonds, so a formally empty shell has one too.", "Energies are from the Fermi level, and states are counted down to −17 eV. A shell may have gaps between its marks, so its centre is a mean and needn't be a level. Weight in a distant band can pull a mark far out, and the centre too.", "Densities of states are of both spins, and are converged to about 5%, except beside narrow peaks and in dips. Those at the Fermi level are averaged over about 0.1 eV, so beside a steep edge they take in its tail.", "The rest of the states lies in shells that aren't named, such as most elements' outer s, or in no orbital, as between the atoms. Most metals' empty p shells aren't projected on, so their neighbours' counts and shares take in part of that weight.", "These states are calculated without spin–orbit coupling, which would split Ta 5d."], "structure": {"cell": {"a": 4.932, "b": 8.524, "c": 6.775}, "sites": [["Ti", "4k", 0.25, 0.25, 0.668], ["Ta", "2a", 0, 0, 0], ["Ge", "4g", 0, 0.3334, 0], ["Ge", "8l", 0.2442, 0.4167, 0.3354]], "relaxed_in": "r²SCAN", "starting_structure": "a calculated one from the Alexandria database"}, "values": {"filled_shells": {"Ti 3d": {"electrons_per_atom": 3.0, "centre_eV": -1.69, "lower_mark_eV": -5.8, "upper_mark_eV": -0.4}, "Ta 5d": {"electrons_per_atom": 4.2, "centre_eV": -2.53, "lower_mark_eV": -7.4, "upper_mark_eV": -0.7}, "Ge 4s": {"electrons_per_atom": 1.4, "centre_eV": -8.5, "lower_mark_eV": -12.0, "upper_mark_eV": -3.1}, "Ge 4p": {"electrons_per_atom": 2.7, "centre_eV": -3.79, "lower_mark_eV": -9.4, "upper_mark_eV": -1.1}}, "states_at_the_fermi_level_per_eV_per_atom": 0.31, "mean_states_per_eV_per_atom_in_ranges_from_the_fermi_level": {"−1.5 to 0 eV": 0.61, "−0.3 to 0 eV": 0.37, "0 to 0.3 eV": 0.27, "0 to 1.5 eV": 0.38}, "shares_at_the_fermi_level_percent": {"Ti 3d": 51, "Ge 4p": 25, "Ta 5d": 17, "Ge 4s": 4, "the rest": 3}, "states_at_the_fermi_level_per_eV_per_atom_of_its_element": {"Ti 3d": 0.71, "Ta 5d": 0.48, "Ge 4s": 0.017, "Ge 4p": 0.12}}, "ground_state": {"method": "r²SCAN", "program": "our DFT code", "energy_above_hull_meV_per_atom": 47, "magnetic_order": "none"}, "notes_on_the_results": {"notes": ["Within 1.5 eV of the Fermi level the density of states, per eV and atom and averaged over about 0.1 eV, is highest (0.99) at −1.45 eV. It stays above half of that from −2.48 to −0.63 eV, which reaches beyond those 1.5 eV. Within 1.5 eV of the Fermi level it is lowest (0.22) at +0.35 eV."]}, "run_times": {"this_property": ["Our DFT code, r²SCAN single point with density of states (9 atoms, 384 k-points, 2,250-point k-mesh for the density of states): 36 s on 16 vCPUs (AMD EPYC)."]}}